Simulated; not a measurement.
{"formula": "SiC", "space_group": "P6_3mc", "property": "a dopant's or impurity's charge states, levels and formation energy", "of": {"defect": "interstitial Ag"}, "series": ["Guests between the atoms in SiC (P6_3mc)", "Ag between the atoms in different crystals"], "results": {"r²SCAN": {"method": {"name": "r²SCAN supercell at one k-point, searched from several starting structures in PBEsol, with more supplied afterwards, corrected for its size, and set against HSE06's band edges, with the energies of the states that are stable or nearly so from a larger supercell of 184 atoms", "program": "VASP 6.6.1 for the supercells and the alignment of the band edges, and our DFT code for the host's permittivities, gap in HSE06 and competing phases, with our own scripts for the search, the relaxations and the size correction", "known_error": "As it's run here, against 10 measured levels of interstitials (all in Si or Ge), this method was 0.08 eV off on average, or 7% of the gap (18% at worst), where guessing mid-gap is 27% off. Any that it didn't find in the gap (2) count as at its edge. That passed our mark. As it's run here, against 33 measured levels of 4d and 5d metals on a site (21 in Si or Ge), this method was 0.18 eV off on average, or 14% of the gap (35% at worst), and mostly too high, where guessing mid-gap is 26% off. Any that it didn't find in the gap (5) count as at its edge. That passed our mark. The tests of the method as it's run here weren't blind: the calculation, and our rules for which values count, were refined after results on those cases had been seen, though nothing was fitted to them. Formation energies were checked only for 8 interstitial 3d metals in Si, and were 0.43 eV (16%) from measured ones on average, and mostly too low.", "formation_energies": "They are VASP's, all lowered by 0.04 eV, which is our DFT code's difference from it on single points at a charge of +1, each with its own elements. That is because VASP's PAW files here are lighter."}, "values": {"host_band_gap_in_HSE06_eV": 3.14, "stable_charges": [3, 2, 1, 0, -1], "transition_levels": [{"charges": "+3/+2", "above_valence_band_eV": 0.2, "below_conduction_band_eV": 2.94}, {"charges": "+2/+1", "above_valence_band_eV": 0.73, "below_conduction_band_eV": 2.41}, {"charges": "+1/0", "above_valence_band_eV": 2.33, "below_conduction_band_eV": 0.81}, {"charges": "0/-1", "above_valence_band_eV": 2.43, "below_conduction_band_eV": 0.71}], "formation_energy_with_fermi_level_at_valence_band_top_eV": {"+3": 7.28, "+2": 7.48, "+1": 8.21, "0": 10.54, "-1": 12.96}, "formation_energy_with_fermi_level_in_mid_gap_eV": 9.78, "growth_for_these_energies": {"favours_the_defect": "most", "chemical_potentials_from_elements_at_0_K_eV": {"Ag": 0.0}, "in_equilibrium_with": ["elemental Ag"]}, "unpaired_electrons": {"+3": 2, "+2": 1, "+1": 0, "0": 1, "-1": 0}, "capture_of_a_carrier": {"charge_before": 0, "captures": "hole", "zero_phonon_line_eV": 2.33, "relaxation_energy_eV": 0.69, "mean_phonon_energy_meV": null, "huang_rhys_factor": null, "classical_barrier_to_nonradiative_capture_eV": null, "emission_peak_if_radiative_eV": 1.64, "emission_width_at_300_K_eV": null}}, "bader_charges": {"method": "Bader's partition of r²SCAN's density in our DFT code, on VASP's structures and spins, in units of e. They are usually much smaller than formal charges.", "by_the_cell's_charge": {"+3": {"guest": 0.38, "nearest_neighbours": [{"element": "Si", "count": 1, "mean_charge": 2.98, "in_the_perfect_crystal": 2.88}, {"element": "C", "count": 4, "mean_charge": -2.57, "in_the_perfect_crystal": -2.89}]}, "+2": {"guest": 0.26, "nearest_neighbours": [{"element": "Si", "count": 1, "mean_charge": 2.95, "in_the_perfect_crystal": 2.88}, {"element": "C", "count": 4, "mean_charge": -2.66, "in_the_perfect_crystal": -2.89}]}, "+1": {"guest": 0.12, "nearest_neighbours": [{"element": "Si", "count": 1, "mean_charge": 2.89, "in_the_perfect_crystal": 2.9}, {"element": "C", "count": 2, "mean_charge": -2.67, "in_the_perfect_crystal": -2.89}]}, "0": {"guest": 0.02, "nearest_neighbours": [{"element": "Si", "count": 3, "mean_charge": 2.63, "in_the_perfect_crystal": 2.89}, {"element": "C", "count": 5, "mean_charge": -2.74, "in_the_perfect_crystal": -2.89}]}, "−1": {"guest": 0.14, "nearest_neighbours": [{"element": "Si", "count": 1, "mean_charge": 1.76, "in_the_perfect_crystal": 2.9}, {"element": "C", "count": 4, "mean_charge": -2.78, "in_the_perfect_crystal": -2.89}]}}}, "second_code": {"method": "Our DFT code repeated the stable states in r²SCAN as single points on VASP's structures and spins, with its own PAW files and its own energies of the elements. It then searched each for a lower electronic state, with the spin free and the atoms held. The structures, the band edges, any change in a larger supercell and any hydrogen-like estimate are taken from the first calculation, so those aren't checked.", "levels_above_valence_band": {"(+3/+2)": {"VASP_eV": 0.2, "dft_eV": 0.2, "difference_as_percent_of_the_gap": -0.2}, "(+2/+1)": {"VASP_eV": 0.73, "dft_eV": 0.73, "difference_as_percent_of_the_gap": -0.1}, "(+1/0)": {"VASP_eV": 2.33, "dft_eV": 2.32, "difference_as_percent_of_the_gap": -0.4}, "(0/−1)": {"VASP_eV": 2.43, "dft_eV": 2.43, "difference_as_percent_of_the_gap": 0.0}}, "formation_energy_from_the_elements_in_mid_gap": {"VASP_eV": 9.82, "dft_eV": 9.78, "difference_as_percent": -0.4}, "search_by_charge": {"+3": "It found no state more than 0.05 eV lower.", "+2": "It found no state more than 0.05 eV lower.", "+1": "It found no state more than 0.05 eV lower.", "0": "It found no state more than 0.05 eV lower.", "−1": "It found no state more than 0.05 eV lower."}}, "g0w0": {"method": "Our DFT code ran G₀W₀ from r²SCAN, without spin–orbit coupling, on the host's own cell, with a k-mesh of 6×6×2, and on the defect's closed shells, with the supercell's 96 sites and one k-point. A closed shell's quasiparticle gives the level with the atoms held, and our own code corrects that for the cell's size, taking its charge as a point. VASP's energy of the relaxation that follows is added where an electron leaves, and subtracted where one arrives. A level that takes several electrons at once is the mean of its steps. These levels weren't converged in the cell's size or checked against measurements, and a d or f level can depend strongly on the functional from which G₀W₀ starts.", "host's_gap_eV": 3.47, "levels": {"(+2/+1)": {"r²SCAN's_level_as_percent_of_HSE06's_gap": 23, "G₀W₀'s_level_above_its_valence_band_eV": 0.46, "as_percent_of_its_gap": 13, "steps": [{"from_charge": 1, "to_charge": 2, "G₀W₀'s_level_with_the_atoms_held_eV": -0.38, "r²SCAN's_relaxation_energy_in_the_first_supercell_eV": 0.61, "change_in_a_larger_supercell_eV": 0.24}]}, "(0/−1)": {"r²SCAN's_level_as_percent_of_HSE06's_gap": 77, "G₀W₀'s_level_above_its_valence_band_eV": 2.42, "as_percent_of_its_gap": 70, "steps": [{"from_charge": -1, "to_charge": 0, "G₀W₀'s_level_with_the_atoms_held_eV": 1.87, "r²SCAN's_relaxation_energy_in_the_first_supercell_eV": 0.56, "change_in_a_larger_supercell_eV": -0.01}]}}}}, "HSE06": {"method": {"name": "HSE06 supercell at one k-point, with the atoms relaxed from where r²SCAN left them after a search in PBEsol, and from the structures that were supplied afterwards, and corrected for its size, with r²SCAN's changes of energy in a larger supercell of 184 atoms", "program": "Our DFT code, after the semilocal runs in VASP 6.6.1, with our own scripts for the search, the relaxations and the size correction", "known_error": "As it's run here, against 9 measured levels of interstitials (all in Si or Ge), this method was 0.13 eV off on average, or 12% of the gap (28% at worst), where guessing mid-gap is 26% off. Any that it didn't find in the gap (2) count as at its edge. That missed our pass mark, since it lacked over a fifth of the levels. It gave no value for 1 more. As it's run here, against 33 measured levels of 4d and 5d metals on a site (21 in Si or Ge), this method was 0.12 eV off on average, or 10% of the gap (32% at worst), and mostly too high, where guessing mid-gap is 26% off. Any that it didn't find in the gap (6) count as at its edge. That passed our mark. The tests of the method as it's run here weren't blind: the calculation, and our rules for which values count, were refined after results on those cases had been seen, though nothing was fitted to them."}, "values": {"host_band_gap_eV": 3.14, "stable_charges": [3, 2, 1, -1], "further_charges_may_be_stable": true, "transition_levels": [{"charges": "+3/+2", "above_valence_band_eV": 0.0, "below_conduction_band_eV": 3.14}, {"charges": "+2/+1", "above_valence_band_eV": 0.37, "below_conduction_band_eV": 2.77}, {"charges": "+1/-1", "above_valence_band_eV": 2.38, "below_conduction_band_eV": 0.76}]}}, "DD-RSH-CAM": {"method": {"name": "DD-RSH-CAM supercell at one k-point, with the atoms relaxed from where r²SCAN left them after a search in PBEsol, and from the structures that were supplied afterwards, and corrected for its size, with r²SCAN's changes of energy in a larger supercell of 184 atoms", "program": "Our DFT code, after the semilocal runs in VASP 6.6.1, with our own scripts for the search, the relaxations and the size correction", "known_error": "As it's run here, against 9 measured levels of interstitials (all in Si or Ge), this method was 0.23 eV off on average, or 20% of the gap (54% at worst), and mostly too high, where guessing mid-gap is 26% off. Any that it didn't find in the gap (2) count as at its edge. That missed our pass mark, since it lacked over a fifth of the levels. It gave no value for 1 more. As it's run here, against 31 measured levels of 4d and 5d metals on a site (21 in Si or Ge), this method was 0.17 eV off on average, or 13% of the gap (32% at worst), and mostly too high, where guessing mid-gap is 25% off. Any that it didn't find in the gap (6) count as at its edge. That passed our mark. It gave no value for 2 more. The tests of the method as it's run here weren't blind: the calculation, and our rules for which values count, were refined after results on those cases had been seen, though nothing was fitted to them."}, "values": {"host_band_gap_eV": 3.34, "stable_charges": [3, 2, 1, -1], "further_charges_may_be_stable": true, "transition_levels": [{"charges": "+3/+2", "above_valence_band_eV": 0.15, "below_conduction_band_eV": 3.18}, {"charges": "+2/+1", "above_valence_band_eV": 0.49, "below_conduction_band_eV": 2.85}, {"charges": "+1/-1", "above_valence_band_eV": 2.52, "below_conduction_band_eV": 0.81}]}}}, "agreement": "The functionals r²SCAN, HSE06 and DD-RSH-CAM agree that this defect can turn positive (a donor level) or negative (an acceptor level), but not on its charges: in r²SCAN it is stable at a charge of +3, +2, +1, 0 and −1; in HSE06 and DD-RSH-CAM at +3, +2, +1 and −1. A level counts here however deep it is, and needn't dope the crystal. Further charges may be stable in HSE06 and DD-RSH-CAM. Of the levels that can be compared, (+2/+1) differs most: r²SCAN, HSE06 and DD-RSH-CAM put it 23%, 12% and 15% of the way up their gaps, and differ by 11% of the gap. These results aren't independent: they share the structures that were supplied, the hybrids otherwise start from r²SCAN's structures and spins, or from each other's, and try no other charge, and r²SCAN takes HSE06's band edges.", "formation_energy_from_the_elements_in_mid_gap": {"about": "The guest comes from its element at 0 K, and any atom that it replaces returns to its own, so no compound limits their chemical potentials. The Fermi level is in the middle of HSE06's gap, and each method has its own lowest charge there. The elements have r²SCAN's structures and magnetic orders in each method, but for weak moments and moves worth under 0.05 eV, and any change that r²SCAN found in a larger supercell is added in each, unless the notes on HSE06 say otherwise. Unless it's noted otherwise, the r²SCAN and rev-vdW-DF2 values are VASP's, shifted by our DFT code's difference from it on single points in r²SCAN. The HSE06 value comes from the same code and supercells as its levels, with no dispersion forces. The rev-vdW-DF2 value comes from single points in VASP on r²SCAN's structures and spins, at each charge within 0.5 eV of the lowest in r²SCAN. HSE06's and rev-vdW-DF2's formation energies haven't been checked against measurements.", "r²SCAN": {"program": "VASP, shifted towards our DFT code", "charge": 1, "energy_eV": 9.78}, "HSE06": {"program": "our DFT code", "charge": 1, "energy_eV": 9.62, "by_charge_with_fermi_level_at_valence_band_top_eV": {"+3": 7.68, "+2": 7.68, "+1": 8.05, "−1": 12.81}}, "rev-vdW-DF2": {"program": "VASP, shifted towards our DFT code", "charge": 1, "energy_eV": 9.73}, "agreement": {"on_the_sign": "they agree", "spread_eV": 0.16, "spread_as_percent_of_the_mean_size": 2}}, "explaining_quantities": {"about": "These are for the first supercell, and the charges that came out stable, except those whose energy is only an estimate. Each functional relaxes from the last one's structure, and stops once it's predicted to gain under 8 meV more (16 in r²SCAN, after its first step), so distances may be a few hundredths of an Å off its own minimum, or still the last one's. One k-point can split bonds that should be equal, by as much as 6% for a soft centre in a narrow gap, and so a splitting of that size doesn't show a real distortion. A guest's move off its site may be false too. Orbitals are Kohn–Sham ones at the supercell's one k-point, which misses the band edges, and count from that functional's own valence-band top with no correction for the cell's charge, so they aren't transition levels. The nearest atoms needn't all be bonded.", "host_band_edges_on_r²SCAN's_structure_with_the_mean_potentials_aligned": {"r²SCAN": {"valence_band_top_eV": 0.0, "conduction_band_bottom_eV": 2.61}, "HSE06": {"valence_band_top_eV": -0.48, "conduction_band_bottom_eV": 2.66}}, "host_static_permittivity_in_r²SCAN_principal_values": [9.8, 9.8, 10.4], "r²SCAN": {"moments_and_shares": "within VASP's atomic spheres", "by_charge": {"+3": {"nearest_atoms_Å": {"C": [2.09, 2.09, 2.33, 2.34], "Si": [2.37]}, "largest_move_of_a_host_atom_Å": 2.0, "the_cell's_moment_μB": 2, "moment_on_the_guest_μB": 0.28, "highest_filled_orbital": {"eV": -0.11, "percent_on_the_guest": 17}, "lowest_empty_orbital": {"eV": 0.55, "percent_on_the_guest": 32}}, "+2": {"nearest_atoms_Å": {"C": [2.07, 2.09, 2.33, 2.33], "Si": [2.31]}, "largest_move_of_a_host_atom_Å": 2.02, "the_cell's_moment_μB": 1, "moment_on_the_guest_μB": 0.13, "highest_filled_orbital": {"eV": 0.33, "percent_on_the_guest": 32}, "lowest_empty_orbital": {"eV": 0.85, "percent_on_the_guest": 27}}, "+1": {"nearest_atoms_Å": {"C": [1.95, 2.09], "Si": [2.14, 2.46]}, "largest_move_of_a_host_atom_Å": 1.15, "the_cell's_moment_μB": 0, "highest_filled_orbital": {"eV": -0.03, "percent_on_the_guest": 21}, "lowest_empty_orbital": {"eV": 2.81, "percent_on_the_guest": 2}}, "0": {"nearest_atoms_Å": {"C": [2.01, 2.3, 2.3, 2.44, 2.44], "Si": [2.15, 2.43, 2.43, 2.45, 2.45]}, "largest_move_of_a_host_atom_Å": 0.9, "the_cell's_moment_μB": 1, "moment_on_the_guest_μB": 0.02, "highest_filled_orbital": {"eV": 1.47, "percent_on_the_guest": 9}, "lowest_empty_orbital": {"eV": 2.44, "percent_on_the_guest": 7}}, "-1": {"nearest_atoms_Å": {"C": [2.06, 2.07, 2.41, 2.41], "Si": [2.27]}, "largest_move_of_a_host_atom_Å": 1.89, "the_cell's_moment_μB": 0, "highest_filled_orbital": {"eV": 1.36, "percent_on_the_guest": 3}, "lowest_empty_orbital": {"eV": 3.08, "percent_on_the_guest": 2}}}}, "HSE06": {"moments_and_shares": "Hirshfeld's and Voronoi's, in our DFT code", "by_charge": {"+3": {"nearest_atoms_Å": {"C": [2.09, 2.09, 2.33, 2.34], "Si": [2.38]}, "largest_move_of_a_host_atom_Å": 2.0, "the_cell's_moment_μB": 2, "moment_on_the_guest_μB": 0.33, "highest_filled_orbital": {"eV": -0.15, "percent_on_the_guest": 8}, "lowest_empty_orbital": {"eV": 1.11, "percent_on_the_guest": 19}}, "+2": {"nearest_atoms_Å": {"C": [2.07, 2.1, 2.33, 2.33], "Si": [2.31]}, "largest_move_of_a_host_atom_Å": 2.02, "the_cell's_moment_μB": 1, "moment_on_the_guest_μB": 0.16, "highest_filled_orbital": {"eV": 0.35, "percent_on_the_guest": 17}, "lowest_empty_orbital": {"eV": 1.39, "percent_on_the_guest": 14}}, "+1": {"nearest_atoms_Å": {"C": [2.11, 2.11, 2.11, 2.5, 2.51, 2.51], "Si": [2.26, 2.26, 2.26, 2.44, 2.44, 2.45]}, "largest_move_of_a_host_atom_Å": 0.2, "the_cell's_moment_μB": 0, "highest_filled_orbital": {"eV": -0.18, "percent_on_the_guest": 3}, "lowest_empty_orbital": {"eV": 3.4, "percent_on_the_guest": 1}}, "-1": {"nearest_atoms_Å": {"C": [2.06, 2.07, 2.4, 2.4], "Si": [2.27]}, "largest_move_of_a_host_atom_Å": 1.89, "the_cell's_moment_μB": 0, "highest_filled_orbital": {"eV": 1.48, "percent_on_the_guest": 1}, "lowest_empty_orbital": {"eV": 3.61, "percent_on_the_guest": 1}}}}, "DD-RSH-CAM": {"moments_and_shares": "Hirshfeld's and Voronoi's, in our DFT code", "by_charge": {"+3": {"nearest_atoms_Å": {"C": [2.09, 2.1, 2.34, 2.35], "Si": [2.38]}, "largest_move_of_a_host_atom_Å": 2.0, "the_cell's_moment_μB": 2, "moment_on_the_guest_μB": 0.31, "highest_filled_orbital": {"eV": -0.17, "percent_on_the_guest": 7}, "lowest_empty_orbital": {"eV": 1.42, "percent_on_the_guest": 18}}, "+2": {"nearest_atoms_Å": {"C": [2.07, 2.1, 2.34, 2.34], "Si": [2.32]}, "largest_move_of_a_host_atom_Å": 2.02, "the_cell's_moment_μB": 1, "moment_on_the_guest_μB": 0.15, "highest_filled_orbital": {"eV": 0.38, "percent_on_the_guest": 16}, "lowest_empty_orbital": {"eV": 1.73, "percent_on_the_guest": 14}}, "+1": {"nearest_atoms_Å": {"C": [2.12, 2.12, 2.12, 2.49, 2.49, 2.5], "Si": [2.26, 2.25, 2.26, 2.45, 2.45, 2.46]}, "largest_move_of_a_host_atom_Å": 0.2, "the_cell's_moment_μB": 0, "highest_filled_orbital": {"eV": -0.2, "percent_on_the_guest": 2}, "lowest_empty_orbital": {"eV": 3.61, "percent_on_the_guest": 1}}, "-1": {"nearest_atoms_Å": {"C": [2.07, 2.08, 2.41, 2.41], "Si": [2.28]}, "largest_move_of_a_host_atom_Å": 1.89, "the_cell's_moment_μB": 0, "highest_filled_orbital": {"eV": 1.47, "percent_on_the_guest": 1}, "lowest_empty_orbital": {"eV": 3.81, "percent_on_the_guest": 1}}}}}, "structure": {"host": {"relaxed_in": "r²SCAN", "relaxed_by": "our DFT code", "cell": {"a": 3.078, "c": 10.077}, "sites": [["Si", "2a", 0, 0, 0], ["Si", "2b", "1/3", "2/3", 0.2501], ["C", "2a", 0, 0, 0.1874], ["C", "2b", "1/3", "2/3", 0.4381]], "starting_structure": "a calculated one from the Alexandria database"}, "defect_in_r²SCAN": {"supercell_vectors_Å": [[0.0, 0.0, 10.077], [9.233, 5.331, 0.0], [0.0, 10.662, 0.0]], "the_16_nearest_atoms_from_the_guest_by_charge_Å": {"+3": [["C", 0.0, -1.84, -0.98], ["C", 0.0, 0.31, 2.06], ["C", -1.66, 1.33, -0.95], ["C", 1.67, 1.33, -0.96], ["Si", 0.01, 1.93, -1.38], ["Si", 0.0, -1.54, 2.35], ["Si", 1.57, -2.43, -0.21], ["Si", -1.56, -2.44, -0.21], ["Si", -1.57, 1.2, 2.37], ["Si", 1.58, 1.2, 2.37], ["Si", -3.08, 0.3, -0.21], ["Si", 3.09, 0.3, -0.21], ["Si", 0.0, -1.52, -2.79], ["C", -1.53, -2.39, 1.68], ["C", 1.54, -2.39, 1.68], ["C", -3.05, -1.48, -0.85]], "+2": [["C", 0.0, 0.2, 2.06], ["C", 0.0, -1.88, -0.91], ["Si", 0.0, 1.87, -1.36], ["C", -1.69, 1.3, -0.95], ["C", 1.69, 1.3, -0.95], ["Si", 0.0, -1.58, 2.41], ["Si", 1.54, -2.49, -0.16], ["Si", -1.54, -2.49, -0.16], ["Si", -1.54, 1.1, 2.39], ["Si", 1.55, 1.1, 2.39], ["Si", -3.07, 0.24, -0.18], ["Si", 3.07, 0.24, -0.18], ["Si", 0.0, -1.57, -2.72], ["C", -1.53, -2.46, 1.73], ["C", 1.53, -2.46, 1.73], ["Si", -1.72, 2.98, -0.1]], "+1": [["C", 0.59, -0.31, 1.83], ["C", -1.12, 0.67, -1.64], ["Si", 0.64, -0.34, -2.01], ["Si", -1.09, -1.25, 1.81], ["Si", 0.56, 1.59, 1.81], ["C", 0.55, -2.14, -1.61], ["Si", -2.59, -0.29, -0.89], ["C", 2.16, 0.64, -1.61], ["C", -2.56, -0.29, 1.03], ["Si", -1.02, 2.43, -0.89], ["C", -1.01, 2.39, 1.03], ["Si", 2.16, -1.22, 1.76], ["Si", -1.01, -2.94, -0.88], ["Si", 2.07, 2.38, -0.88], ["C", -1.01, -2.95, 1.02], ["C", 2.07, 2.38, 1.02]], "0": [["C", 0.0, 1.22, 1.59], ["Si", 0.0, 1.29, -1.73], ["C", 1.65, 0.21, -1.59], ["C", -1.65, 0.21, -1.59], ["Si", 1.6, -1.59, -0.89], ["Si", -1.61, -1.59, -0.89], ["C", 1.56, -1.54, 1.08], ["C", -1.56, -1.53, 1.08], ["Si", 1.59, 0.3, 1.84], ["Si", -1.59, 0.3, 1.84], ["C", 0.0, -2.44, -1.49], ["Si", 0.0, -2.44, 1.69], ["Si", 3.08, 1.14, -0.84], ["Si", -3.09, 1.14, -0.84], ["C", 0.0, 3.07, -1.55], ["C", 3.08, 1.15, 1.06]], "-1": [["C", 0.27, -0.16, 2.04], ["C", -1.57, 0.91, -1.0], ["Si", 1.64, -0.95, -1.26], ["C", 2.05, 0.82, -0.95], ["C", 0.31, -2.19, -0.95], ["Si", 0.26, 1.62, 2.34], ["Si", -1.28, -1.04, 2.34], ["Si", -2.85, -0.11, -0.25], ["Si", -1.33, 2.52, -0.25], ["Si", 1.8, 2.51, -0.22], ["Si", -1.28, -2.81, -0.22], ["Si", 1.8, -1.04, 2.33], ["Si", -1.33, 0.77, -2.78], ["C", -1.28, 2.52, 1.66], ["C", -2.82, -0.15, 1.66], ["C", 0.21, -0.13, -3.42]]}}}, "notes": {"on all the methods": ["Charges from +3 to −1 were calculated, in a supercell of 96 atoms whose images lie 10.1 Å apart. There, at one mean-value k-point, away from Γ, VASP relaxed 65 defect structures with PBEsol, and then, with r²SCAN, the best at each charge that the defect held. A relaxation stops, often at its first step in the second functional, once it is predicted to gain under 4 meV more in the first or 8 meV in the second (16 after its first step), and that gain is counted. One that runs out of steps may have up to 50 meV left. The size correction (after Kumagai and Oba) uses a static permittivity of 9.8 to 10.4 by axis. Of the structures in PBEsol, 36 began from random places, at charges of +3, +2 and +1, and three of these came to no usable end. Where PBEsol left other forms near the best there, the lowest few were relaxed in r²SCAN too. Last, two in PBEsol began from the best structure of a nearby charge. That stage, with its finds carried to nearby charges, lowered the first supercell's own state by 0.50 eV at +2 and 0.25 eV at +1. Since the first supercell's size can decide between close structures, one more of them, at a charge of +1, was relaxed in r²SCAN in a larger one too. No clearly lower state came of that. After all that, five more structures were supplied, since other runs of ours suggested a lower state or a further stable charge. At +3, +1, 0 and −1 there were four from a separate search of ours for the same defect, in r²SCAN and HSE06, whose moves of the atoms were copied from a wider supercell. At +2 there was one that we had relaxed from the structure that was supplied at the next charge. Each was relaxed in r²SCAN in the first supercell and, if it was sound there, in the larger one, which decides. That lowered r²SCAN's own state by 1.24 eV at +3 and 0.14 eV at +2. At 0 and −1 it gave the only state that the defect holds by itself in r²SCAN. At +1 it gave no clearly lower state that is counted in r²SCAN.", "But for what was supplied, only its likeliest places and some random ones were calculated, so a lower one may have been missed.", "A guest that takes a host atom's site, and leaves that atom between the others, can count as this defect too, but the search often misses such forms. The values aren't compared with those of the two as separate defects, which may cost less.", "At a charge of +3, +2 and −1 it has in effect taken one Si's site in the first supercell, so the atom without a site is the host's.", "Only the nearest neighbours are listed, so longer bonds may be left out.", "Every value leaves out spin–orbit coupling, which in r²SCAN hardly changes the host's gap.", "The host was relaxed with its symmetry kept. On a coarser k-mesh that both codes took, VASP's gap with the supercell's PAW files differs from our DFT code's in HSE06 by +0.004 eV (+0.1%), and in DD-RSH-CAM by +0.027 eV (+0.8%).", "DD-RSH-CAM's share of exact exchange comes from the electronic permittivity in r²SCAN, and wasn't made self-consistent. Fitted to the screening in the random-phase approximation on r²SCAN's bands, its inverse range is 1.45 Å⁻¹.", "The search can still miss a lower structure. In 91 settled defects of a random sample, twelve further random starting structures at each charge that they held lowered the least energy at some Fermi level by over 0.1 eV in 11, in r²SCAN's first supercell. The median of those falls was 0.4 eV (17% of the gap), and the largest 1.9 eV. Counting unstable charges too, 27 of 424 states fell by over 0.1 eV. This record's values include no such further random structures.", "At a charge of +1, the stage with random starts replaced the search's earlier state, for a gain of under 0.5 eV. That earlier state may not have gone on to any larger supercell or hybrid, where it could be the lower. ", "To scale any error here, 0.1 eV is 3.2% of this crystal's gap in HSE06. The tests and other runs of ours that the methods' notes cite mostly used earlier builds of the programs."], "on r²SCAN": ["Aligned by the mean electrostatic potential, HSE06's valence-band top lies 0.48 eV below r²SCAN's, and its conduction-band bottom 0.05 eV above r²SCAN's, whose gap is 2.61 eV with the supercell's settings. Unless it is said below, a deep level stays put while those edges move, so its depth changes by that edge's shift.", "With r²SCAN, VASP also relaxed the states that are stable or nearly so in a larger supercell, of 184 atoms whose images lie 13.0 Å apart, and corrected them likewise. That changed their energies by −0.04 eV at +3, +0.04 eV at +2, +0.28 eV at +1, −0.05 eV at 0 and −0.06 eV at −1. The results include those changes, while the structures are the first cell's. Any other charge takes the change of the nearest one that was repeated. Counting from the valence-band top, the first cell alone gave (+3/+2) at 0.12 eV; (+2/+1) at 0.49 eV; (+1/−1) at 2.55 eV. A still larger cell might move (+2/+1), (+1/0) and the formation energy by up to as much again, either way.", "At a charge of +1, it has 2 C at 1.95 to 2.09 Å and 1 Si at 2.14 Å, and one Si atom has moved 1.1 Å away from it. At a charge of +2, with one unpaired electron and 65% of the atoms' spin on two C and one Ag, it has 4 C at 2.07 to 2.33 Å and 1 Si at 2.31 Å, and one Si atom has moved 2.0 Å away from it. At a charge of 0, with one unpaired electron and 38% of the atoms' spin on one Si, it has 5 C at 2.01 to 2.44 Å and 3 Si at 2.15 to 2.43 Å, and one Si atom has moved 0.9 Å away from it. At a charge of +3, with two unpaired electrons and 62% of the atoms' spin on one Ag and two C, it has 4 C at 2.09 to 2.34 Å and 1 Si at 2.37 Å, and one Si atom has moved 2.0 Å away from it. At a charge of −1, it has 4 C at 2.06 to 2.41 Å and 1 Si at 2.27 Å, and one Si atom has moved 1.9 Å away from it.", "At a charge of 0 the defect can capture a hole from the valence-band top, which frees 2.33 eV. The atoms then rearrange, by 28.7 amu^½ Å in mass-weighted distance, and give 0.69 eV to phonons, so the emission peaks at 1.64 eV. That relaxation includes its change of −0.33 eV from the first supercell to the larger one in r²SCAN, since that cell changed the two charges' energies unequally. Of the first supercell's 1.02 eV, 0.09 eV is the correction for the cell's size, mostly for the ions' polarisation beyond it. The motion and its forces are only those within the cell. An atom moves by 1.5 Å or more, even to the nearest copy of the final structure. Any error in HSE06's gap passes into these energies. So this capture's relaxation may include a step from one well to another, which one pair of parabolas doesn't describe, and no phonon energy, Huang–Rhys factor, barrier or width is given. This isn't the light of a transition within Ag's own d or f shells, which wasn't calculated. In our tests of an earlier version of this method in GaN, emission peaks were 0.15 to 0.9 eV too low, or 4 to 26% of its gap.", "Where Ag has a partly filled d or f shell, its levels are less sure, since r²SCAN misplaces such a shell. That near the valence-band top, and at so high a charge, (+3/+2) may not lie in the gap at all, given the error of the correction for the cell's size.", "The size correction reaches 2.1 eV in the first supercell, so the energy at a charge of +3 is less sure. The level (+3/+2) lies inside r²SCAN's own valence band, and would leave the gap if it moved with that edge to HSE06's. The charge 0 is stable by only 0.05 eV, which is within this method's error, so it may not be stable at all. HSE06 often makes so wide a gap too narrow, by a few tenths of an eV or, in the widest, by over 2 eV, so levels may lie further from one edge or both than is given, and one just inside the true gap may be missed. The edges' error also passes into the formation energies of charged states, and of those with a shallow or localised carrier.", "The chemical potentials rest on energies at 0 K in r²SCAN, by our DFT code, of the elements, the host and any competing phases, each relaxed within its symmetry and searched for lower magnetic states in small cells. Those phases were picked from lists of known and predicted crystals by earlier calculations and learned potentials' estimates, so one may have been missed. Unmeasured cells that seem to be only the host with a little of the guest weren't counted."], "on HSE06": ["Our DFT code then relaxed the perfect cell and nine of the defect's structures in HSE06, on the same lattice. The perfect cell's atoms hardly moved. The valence-band top and the gap of 3.14 eV are HSE06's by our DFT code for the crystal's own cell, whose atoms were relaxed likewise, but on a k-mesh and with its symmetry kept. That hardly changed the gap.", "At each structure's end our DFT code searched for a lower electronic state, with the net spin free. The atoms were held in that search, so it can miss a state that is lower only once they have moved. For the states that count it found none more than 0.03 eV lower.", "Last, this hybrid relaxed the defect straight from each supplied structure. At +3, +2, +1, 0 and −1 that gave the state that counts, whose gain on relaxing is from there.", "With r²SCAN, VASP also relaxed the states that are stable or nearly so in a larger supercell, of 184 atoms whose images lie 13.0 Å apart, and corrected them likewise. That changed their energies by −0.04 eV at +3, +0.04 eV at +2, +0.28 eV at +1, −0.05 eV at 0 and −0.06 eV at −1. HSE06 wasn't run in that cell, and its energies at those charges are given the same changes. A still larger cell might move a level by up to as much again, either way. Any other charge takes the change of the nearest one that was repeated. But the hybrid's state takes −0.03 eV at +1 instead, which is r²SCAN's change for another of its structures or spins.", "As the Fermi level rises through the gap, the defect's charge goes from +3 to +2, then +1, then −1. (+3/+2) lies 0.00 eV above the valence-band top and 3.14 eV below the conduction-band bottom. (+2/+1) lies 0.37 eV above the valence-band top and 2.77 eV below the conduction-band bottom. (+1/−1) lies 2.38 eV above the valence-band top and 0.76 eV below the conduction-band bottom. It takes more than one electron at once, but there the charge 0 lies 0.06 eV higher, so near that a negative U isn't shown.", "Counting from the valence-band top, the study from r²SCAN's energies, in the same gap, has (+3/+2) at 0.20 eV; (+2/+1) at 0.73 eV; (+1/0) at 2.33 eV; (0/−1) at 2.43 eV.", "At a charge of +1, it has 6 C at 2.11 to 2.51 Å and 6 Si at 2.26 to 2.45 Å. At a charge of +2, with one unpaired electron and 47% of the atoms' spin on one C and one Ag, it has 4 C at 2.07 to 2.33 Å and 1 Si at 2.31 Å, and one Si atom has moved 2.0 Å away from it. At a charge of +3, with two unpaired electrons and 54% of the atoms' spin on two C and one Ag, it has 4 C at 2.09 to 2.34 Å and 1 Si at 2.38 Å, and one Si atom has moved 2.0 Å away from it. At a charge of −1, it has 4 C at 2.06 to 2.40 Å and 1 Si at 2.27 Å, and one Si atom has moved 1.9 Å away from it.", "The defect's own relaxation in HSE06 gained 0.21 eV at +3, 0.01 eV at +2, 0.08 eV at +1, 0.17 eV at 0 and 0.14 eV at −1.", "The following capture's numbers are only for information, and aren't settled, since one of its two states isn't counted as stable. At a charge of −1 the defect can capture a hole from the valence-band top, which frees 2.33 eV. The atoms then rearrange, by 26.5 amu^½ Å in mass-weighted distance, and give 0.61 eV to phonons, so the emission peaks at 1.72 eV. Of that relaxation, 0.09 eV is the correction for the cell's size, mostly for the ions' polarisation beyond it. The motion and its forces are only those within the cell. An atom moves by 1.5 Å or more, even to the nearest copy of the final structure. Any error in HSE06's gap passes into these energies. So this capture's relaxation may include a step from one well to another, which one pair of parabolas doesn't describe, and no phonon energy, Huang–Rhys factor, barrier or width is given. This capture is at the level (0/−1), 2.33 eV above the valence-band top and 0.81 eV below the conduction-band bottom. That isn't among the levels above, since the state at a charge of 0 misses being stable by 0.06 eV where it comes nearest. In that state, with one unpaired electron, it has 5 C at 2.00 to 2.44 Å and 3 Si at 2.15 to 2.43 Å, and one Si atom has moved 0.9 Å away from it.", "Where Ag has a partly filled d or f shell, its levels are less sure, since its starting structures and spins come mostly from semilocal functionals, and a hybrid too can misplace such a shell. That near the valence-band top, and at so high a charge, (+3/+2) may not lie in the gap at all, given the error of the correction for the cell's size.", "HSE06 often makes so wide a gap too narrow, by a few tenths of an eV or, in the widest, by over 2 eV, so levels may lie further from one edge or both than is given, and one just inside the true gap may be missed.", "The search can miss holes that are trapped on separate anions, and the hybrid was given a further start for them only where its notes say so, on one choice of atoms. So a state with several holes may lie lower than any here, by some tenths of an eV or more, which would move or add levels on the valence band's side."], "on DD-RSH-CAM": ["Our DFT code then relaxed the perfect cell and nine of the defect's structures in DD-RSH-CAM, on the same lattice. The perfect cell's atoms hardly moved. The valence-band top and the gap of 3.34 eV are DD-RSH-CAM's by our DFT code for the crystal's own cell, whose atoms were relaxed likewise, but on a k-mesh and with its symmetry kept. That hardly changed the gap. DD-RSH-CAM's share of exact exchange falls from 100% at short range to 15% at long range, which is the inverse of the crystal's electronic permittivity, and is half way between at 0.3 Å.", "At each structure's end our DFT code searched for a lower electronic state, with the net spin free. The atoms were held in that search, so it can miss a state that is lower only once they have moved. For the states that count it found none more than 0.03 eV lower.", "Last, this hybrid relaxed the defect straight from each supplied structure. At +3, +2, +1, 0 and −1 that gave the state that counts, whose gain on relaxing is from there.", "With r²SCAN, VASP also relaxed the states that are stable or nearly so in a larger supercell, of 184 atoms whose images lie 13.0 Å apart, and corrected them likewise. That changed their energies by −0.04 eV at +3, +0.04 eV at +2, +0.28 eV at +1, −0.05 eV at 0 and −0.06 eV at −1. DD-RSH-CAM wasn't run in that cell, and its energies at those charges are given the same changes. A still larger cell might move a level by up to as much again, either way. Any other charge takes the change of the nearest one that was repeated. But the hybrid's state takes −0.03 eV at +1 instead, which is r²SCAN's change for another of its structures or spins.", "As the Fermi level rises through the gap, the defect's charge goes from +3 to +2, then +1, then −1. (+3/+2) lies 0.15 eV above the valence-band top and 3.18 eV below the conduction-band bottom. (+2/+1) lies 0.49 eV above the valence-band top and 2.85 eV below the conduction-band bottom. (+1/−1) lies 2.52 eV above the valence-band top and 0.81 eV below the conduction-band bottom. It takes more than one electron at once, but there the charge 0 lies 0.05 eV higher, so near that a negative U isn't shown.", "Counting from the valence-band top, the study from r²SCAN's energies, in HSE06's gap of 3.1 eV, has (+3/+2) at 0.20 eV; (+2/+1) at 0.73 eV; (+1/0) at 2.33 eV; (0/−1) at 2.43 eV. That puts (+3/+2) 2.94 eV, (+2/+1) 2.41 eV, (+1/0) 0.81 eV and (0/−1) 0.71 eV below HSE06's conduction-band bottom.", "At a charge of +1, it has 6 C at 2.12 to 2.50 Å and 6 Si at 2.25 to 2.46 Å. At a charge of +2, with one unpaired electron and 47% of the atoms' spin on one C and one Ag, it has 4 C at 2.07 to 2.34 Å and 1 Si at 2.32 Å, and one Si atom has moved 2.0 Å away from it. At a charge of +3, with two unpaired electrons and 54% of the atoms' spin on two C and one Ag, it has 4 C at 2.09 to 2.35 Å and 1 Si at 2.38 Å, and one Si atom has moved 2.0 Å away from it. At a charge of −1, it has 4 C at 2.07 to 2.41 Å and 1 Si at 2.28 Å, and one Si atom has moved 1.9 Å away from it.", "The defect's own relaxation in DD-RSH-CAM gained 0.22 eV at +3, 0.01 eV at +2, 0.09 eV at +1, 0.17 eV at 0 and 0.14 eV at −1.", "The following capture's numbers are only for information, and aren't settled, since one of its two states isn't counted as stable. At a charge of −1 the defect can capture a hole from the valence-band top, which frees 2.48 eV. The atoms then rearrange, by 26.5 amu^½ Å in mass-weighted distance, and give 0.64 eV to phonons, so the emission peaks at 1.83 eV. Of that relaxation, 0.09 eV is the correction for the cell's size, mostly for the ions' polarisation beyond it. The motion and its forces are only those within the cell. An atom moves by 1.5 Å or more, even to the nearest copy of the final structure. Any error in DD-RSH-CAM's gap passes into these energies. So this capture's relaxation may include a step from one well to another, which one pair of parabolas doesn't describe, and no phonon energy, Huang–Rhys factor, barrier or width is given. This capture is at the level (0/−1), 2.48 eV above the valence-band top and 0.86 eV below the conduction-band bottom. That isn't among the levels above, since the state at a charge of 0 misses being stable by 0.05 eV where it comes nearest. In that state, with one unpaired electron, it has 5 C at 2.01 to 2.43 Å and 4 Si at 2.16 to 2.45 Å, and one Si atom has moved 0.9 Å away from it.", "Where Ag has a partly filled d or f shell, its levels are less sure, since its starting structures and spins come mostly from semilocal functionals, and a hybrid too can misplace such a shell. That near the valence-band top, and at so high a charge, (+3/+2) may not lie in the gap at all, given the error of the correction for the cell's size.", "The search can miss holes that are trapped on separate anions, and the hybrid was given a further start for them only where its notes say so, on one choice of atoms. So a state with several holes may lie lower than any here, by some tenths of an eV or more, which would move or add levels on the valence band's side."]}, "run_times": ["HSE06 single point, with a search for lower states, in our DFT code, 2 runs (96 to 97 atoms): 147 to 170 s each on 8 vCPUs (AMD EPYC).", "HSE06 relaxation, with a search for lower states, in our DFT code, 7 runs (96 to 97 atoms): 65 to 619 s each on 8 vCPUs (AMD EPYC, Intel Xeon).", "HSE06 band edges of the host in our DFT code, 2 runs (8 atoms): 6 to 9 s each on 16 vCPUs (AMD EPYC).", "HSE06 relaxation of the host's own cell in our DFT code (8 atoms): 11 s on 8 vCPUs (AMD EPYC).", "HSE06 relaxation, with a search for lower states, in our DFT code, 2 runs (97 atoms): 15 to 20 s each on one H200.", "DD-RSH-CAM single point, with a search for lower states, in our DFT code, 2 runs (96 to 97 atoms): 237 to 745 s each on 8 vCPUs (AMD EPYC, Intel Xeon).", "DD-RSH-CAM relaxation, with a search for lower states, in our DFT code, 6 runs (96 to 97 atoms): 75 to 1,053 s each on 8 vCPUs (AMD EPYC, Intel Xeon).", "DD-RSH-CAM band edges of the host in our DFT code, 2 runs (8 atoms): 7 to 9 s each on 16 vCPUs (AMD EPYC).", "DD-RSH-CAM relaxation of the host's own cell in our DFT code (8 atoms): 19 s on 8 vCPUs (AMD EPYC).", "DD-RSH-CAM relaxation, with a search for lower states, in our DFT code, 3 runs (97 atoms): 25 to 45 s each on one H200.", "HSE06 relaxation, with a search for lower states, in our DFT code, 2 runs (97 atoms): 19 to 28 s each on one H100.", "DD-RSH-CAM relaxation, with a search for lower states, in our DFT code, 2 runs (97 atoms): 27 to 38 s each on one H100.", "HSE06 single point of a reference in our DFT code (1 atoms): 13 s on 8 vCPUs (AMD EPYC).", "r²SCAN single point, with a search for lower states, in our DFT code, 6 runs (96 to 97 atoms): 39 to 173 s each on 8 vCPUs (AMD EPYC, AMD EPYC 9755, Intel Xeon).", "r²SCAN single point of a reference in our DFT code (1 atoms): 5 s on 8 vCPUs (AMD EPYC).", "G₀W₀ of the host in our DFT code (8 atoms): 13 s on 16 vCPUs (Intel Xeon).", "G₀W₀ of a doped supercell in our DFT code, 2 runs (97 atoms): 37 to 58 s each on 16 vCPUs (AMD EPYC)."]}